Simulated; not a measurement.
{"property": "how strain changes a hop's barrier", "host": "rock-salt MgO", "formula": "MgO", "defect": "an interstitial Zn", "symbol": "Zn_i", "method": "Plane-wave PAW DFT, in a supercell of 160 sites with one k-point away from Γ, Gaussian smearing of 0.01 eV and no symmetry, at 0 K and without vibrations, dispersion or spin–orbit coupling. The starts are the lowest form and the highest saddle of the lowest path for long-range travel that a search with elastic bands had found in r²SCAN, without strain and with an older build. r²SCAN relaxed the atoms to 0.005 eV/Å without strain, and to 0.01 at each strain of the series. The saddle, to twice those forces, came from a minimum-mode search that tested its curvature and order once but not its ends, and was mostly followed by relaxations across that mode and our own Newton steps along it. HSE06 and PBEsol each moved the atoms again, without strain. Each method has its own lattice and elastic constants, and its cutoff's middle is 570 eV in r²SCAN, 510 eV in HSE06 and 510 eV in PBEsol. Each relaxed cell was searched for lower electronic states. A strained one starts from the unstrained structure and magnetic order, so another form may come lower under strain. Dipoles come from the stress less the perfect supercell's, averaged over the defect's own symmetry. Charged formation energies have Kumagai and Oba's correction, with r²SCAN's static permittivity and its slope in the strain. Their dipoles take the band edge's own slope, in place of the program's estimated offset. A barrier is a plain difference of energies.", "known_error": "This kind missed its check against measurements. The main methods missed five measured migration volumes, all small, by 93% of their mean size on average. Only one was in a host with a gap, germanium, where r²SCAN has the right sign but over twice the size. No saddle's anisotropy was checked. A migration volume can depend on the supercell's size, mostly in oxides and Ge. In r²SCAN a larger supercell changed 13 of 77 migration volumes by over 10% and 0.5 Å³, with a median of 19% among those. Ten of them were among the 32 in oxides, and two among the five in Ge.", "definitions": "Strain and stress are positive in tension. The conventional cell's a lies along x and its b in the plane of x and y, and tensors are listed as xx, yy, zz, yz, xz and xy. The elastic dipole is minus the formation energy's slope in the strain, with the atoms' chemical potentials fixed. The relaxation volume is that energy's slope in the pressure, where 1 Å³ is 6.24 meV/GPa. It's the crystal's change of volume at a fixed number of sites. An atom's listed neighbours are only its nearest, and may leave out bonds that are over about a tenth longer. A charged defect's values depend on where its electrons go, and have the Fermi level tied to the valence band's top unless they name the conduction band. Where a strain splits either edge, dipoles and slopes take its mean. The barrier is the saddle's energy over the lowest form's, which needn't lie beside it, and leaves out the defect's formation. The migration dipole is the saddle's less the mean over the lowest form's orientations, and a positive migration volume means that pressure raises the barrier. Under biaxial strain the crystal is a film on the named plane with a free face, and under uniaxial stress a bar along the named direction with free sides, both by linear elasticity. Slopes are for the printed orientation under each equivalent plane or direction. The series takes at each sign the one that lowers the energy most, as if the defect could turn, and does so for the form and the saddle separately, so it gives the easiest copy of this hop, which needn't be enough for long-range travel. The barrier's slopes hold only while a strain splits the lowest form's orientations by less than kT.", "notes": ["This charge needn't be the stable one at a given Fermi level."], "host_crystal": {"space_group": "Fm-3m", "a_b_c_Å": {"r²SCAN": [4.204, 4.204, 4.204], "HSE06": [4.202, 4.202, 4.202], "PBEsol": [4.215, 4.215, 4.215]}, "volume_per_atom_Å3": {"r²SCAN": 9.29, "HSE06": 9.27, "PBEsol": 9.36}, "bulk_modulus_GPa": {"r²SCAN": 167, "HSE06": 167, "PBEsol": 157}, "elastic_constants_in_r²SCAN_GPa": {"C11": 310, "C12": 95, "C44": 157}, "band_gap_eV": {"r²SCAN": 5.69, "HSE06": 6.55, "PBEsol": 4.62}, "gap_under_pressure_meV_per_GPa": {"r²SCAN": 61.2, "HSE06": 64.5, "PBEsol": 61.0}}, "lowest_form": {"charge": 2, "net_spin_μB": 0, "structure_in_r²SCAN": {"point_group_within_0.1_Å": "-43m", "in_words": "One Zn lies between the sites, with 4 O at 1.88 Å and 4 Mg at 2.27 Å. The host's other largest moves are Mg by 0.45 Å, Mg by 0.44 Å, Mg by 0.44 Å and Mg by 0.44 Å.", "nearest_atoms_Å": ["Zn 0.00 0.00 0.00", "O -1.08 1.08 1.08", "O -1.08 -1.08 -1.08", "O 1.08 1.08 -1.08", "O 1.08 -1.08 1.08", "Mg -1.31 -1.31 1.31", "Mg 1.31 -1.31 -1.31", "Mg -1.31 1.31 -1.31", "Mg 1.31 1.31 1.30"]}, "Bader_charges_and_volumes_in_r²SCAN": "Zn +1.01 e and 8.4 Å³; the perfect host's Mg +1.74 e and 4.4 Å³; the perfect host's O -1.74 e and 14.1 Å³", "elastic_dipole_eV": {"r²SCAN": [25.1, 25.1, 25.1, 0.0, 0.0, 0.0], "HSE06": [24.9, 24.9, 24.9, 0.0, 0.0, 0.0], "PBEsol": [24.3, 24.3, 24.3, 0.0, 0.0, 0.0]}, "relaxation_volume_Å3": {"r²SCAN": 24.1, "HSE06": 23.9, "PBEsol": 24.8}, "relaxation_volume_with_the_Fermi_level_at_the_conduction_band_Å3": {"r²SCAN": 43.7, "HSE06": 44.6, "PBEsol": 44.3}}, "saddle": {"charge": 2, "net_spin_μB": 0, "structure_in_r²SCAN": {"point_group_within_0.1_Å": "mmm", "in_words": "One Zn lies between the sites, with 2 O at 1.77 Å and 2 Mg at 2.18 Å. One Mg has 2 O at 1.85 Å, 2 O at 2.04 Å, 1 Zn at 2.18 Å and 1 Mg at 2.51 Å, and lies 0.70 Å from a site of Mg, which in the perfect crystal has 6 neighbours at a mean 2.10 Å. The host's other largest moves are Mg by 0.69 Å.", "nearest_atoms_Å": ["Mg 0.00 0.77 0.77", "Zn 0.00 -0.77 -0.77", "O 0.00 0.48 -2.01", "O 0.00 -2.03 0.48", "O 0.00 2.56 0.31", "O 0.00 0.31 2.56", "O -1.91 0.27 0.27", "O 1.91 0.27 0.28", "Mg 0.00 -2.32 -2.30", "Mg 0.00 2.55 2.55"]}, "Bader_charges_and_volumes_in_r²SCAN": "Zn +1.04 e and 8.8 Å³; Mg +1.70 e and 4.3 Å³", "elastic_dipole_eV": {"r²SCAN": [9.5, 33.8, 33.8, 2.6, 0.0, 0.0], "HSE06": [9.3, 33.6, 33.6, 2.4, 0.0, 0.0], "PBEsol": [9.5, 32.5, 32.5, 2.8, 0.0, 0.0]}, "relaxation_volume_Å3": {"r²SCAN": 24.7, "HSE06": 24.5, "PBEsol": 25.3}, "relaxation_volume_with_the_Fermi_level_at_the_conduction_band_Å3": {"r²SCAN": 44.3, "HSE06": 45.2, "PBEsol": 44.8}}, "hop": {"largest_moves_between_its_ends": "Zn by (2.1, 0.0, 0.0) Å", "barrier_eV": {"r²SCAN": 0.84, "HSE06": 0.86, "PBEsol": 0.79}, "migration_dipole_eV": {"r²SCAN": [-15.6, 8.7, 8.7, 2.6, 0.0, 0.0], "HSE06": [-15.6, 8.8, 8.8, 2.4, 0.0, 0.0], "PBEsol": [-14.7, 8.2, 8.2, 2.8, 0.0, 0.0]}, "migration_volume_Å3": {"r²SCAN": 0.6, "HSE06": 0.6, "PBEsol": 0.6}, "slopes_of_the_barrier": {"meV_per_%_of_biaxial_strain": {"(0 0 1), (0 1 0)": {"r²SCAN": 122, "HSE06": 124, "PBEsol": 116}, "(1 0 0)": {"r²SCAN": -270, "HSE06": -275, "PBEsol": -255}}, "meV_per_%_of_strain_under_uniaxial_stress": {"[1 1 0], [1 -1 0], [1 0 -1], [1 0 1]": {"r²SCAN": 58, "HSE06": 59, "PBEsol": 55}, "[0 1 1]": {"r²SCAN": -155, "HSE06": -156, "PBEsol": -150}, "[0 1 -1]": {"r²SCAN": -102, "HSE06": -107, "PBEsol": -90}}}, "classical_rates_with_an_assumed_prefactor_of_1e13_per_s": {"at_400_°C": {"log10_of_hops_per_s": {"r²SCAN": 6.7, "HSE06": 6.6, "PBEsol": 7.1}, "factor_at_1_GPa_of_pressure": {"r²SCAN": 0.94, "HSE06": 0.94, "PBEsol": 0.94}, "range_of_the_methods_in_decades": 0.5}}}, "agreement_of_the_methods": "Each of the defect's volumes and slopes has 3 methods. Of the 10 that aren't close to zero, they agree on every sign, and their range is a median 5% of the largest size.", "series_in_r²SCAN": {"hydrostatic_pressure": {"volume_change_%": [-1.5, 0.0, 1.5], "pressure_GPa": [2.58, 0.0, -2.42], "lowest_form": {"mean_distance_from_Zn_to_its_4_nearest_O_Å": [1.868, 1.875, 1.882]}, "saddle": {"mean_distance_from_Zn_to_its_2_nearest_O_Å": [1.763, 1.768, 1.774]}, "barrier_eV": [0.847, 0.838, 0.829]}, "biaxial_strain_on_(0 0 1)_unless_another_is_named": {"strain_%": [-2.0, -1.0, 0.0, 1.0, 2.0], "stress_GPa": [-7.88, -3.7, 0.0, 3.26, 6.12], "volume_change_per_unit_strain": 1.39, "lowest_form": {"mean_distance_from_Zn_to_its_4_nearest_O_Å": [1.87, 1.871, 1.875, 1.884, 1.895]}, "saddle": {"plane": ["(0 0 1)", "(0 0 1)", null, "(1 0 0)", "(1 0 0)"], "mean_distance_from_Zn_to_its_2_nearest_O_Å": [1.766, 1.767, 1.768, 1.782, 1.795]}, "barrier_eV": [0.702, 0.749, 0.838, 0.625, 0.494]}, "uniaxial_stress_along_[1 1 0]_unless_another_is_named": {"strain_%": [-1.0, 0.0, 1.0], "stress_GPa": [-3.4, 0.0, 3.19], "volume_change_per_unit_strain": 0.66, "lowest_form": {"mean_distance_from_Zn_to_its_4_nearest_O_Å": [1.873, 1.875, 1.879]}, "saddle": {"direction": ["[1 1 0]", null, "[0 1 1]"], "mean_distance_from_Zn_to_its_2_nearest_O_Å": [1.768, 1.768, 1.771]}, "barrier_eV": [0.789, 0.838, 0.699]}}, "run_times": ["r²SCAN relaxation and search for lower states of the perfect supercell, in the DFT code (160 atoms): 104 s on 8 vCPUs (AMD EPYC).", "r²SCAN relaxation and search for lower states, in the DFT code (161 atoms): 243 s on 8 vCPUs (Intel Xeon).", "r²SCAN relaxations and searches for lower states under strain of the perfect supercell, in the DFT code, 5 runs (160 atoms): 140 to 279 s each on 8 vCPUs (AMD EPYC).", "r²SCAN relaxations and searches for lower states under strain, in the DFT code (161 atoms): 3,040 s on 8 vCPUs (Intel Xeon).", "r²SCAN saddle search and search for lower states, in the DFT code (161 atoms): 1,740 s on 8 vCPUs (Intel Xeon).", "r²SCAN saddle searches and searches for lower states under strain, in the DFT code (161 atoms): 998 s on 8 vCPUs (AMD EPYC).", "HSE06 relaxation and search for lower states of the perfect supercell, in the DFT code (160 atoms): 27 s on one H100.", "HSE06 relaxation and search for lower states, in the DFT code (161 atoms): 42 s on one H100.", "HSE06 saddle search and search for lower states, in the DFT code (161 atoms): 26 s on one H100.", "PBEsol relaxation and search for lower states of the perfect supercell, in the DFT code (160 atoms): 60 s on 8 vCPUs (AMD EPYC).", "PBEsol relaxation and search for lower states, in the DFT code (161 atoms): 227 s on 8 vCPUs (Intel Xeon).", "PBEsol saddle search and search for lower states, in the DFT code (161 atoms): 108 s on 8 vCPUs (AMD EPYC)."]}